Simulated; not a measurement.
{"formula": "Co4Ni3", "space_group": "Immm", "property": "surface energy and work function", "of": {"face": "(0 0 1)", "termination": "half a plane of Ni, with Co at 1.22 Å, Ni at 2.43 Å, Co at 3.66 Å and Co at 4.89 Å beneath it as cut"}, "method": {"name": "r²SCAN on a slab", "program": "dft", "known_error": "In our r²SCAN tests on four faces of Fe and Ni, work functions were 0.25 to 1.0 eV too low, and Fe's mean surface energy matched measurement; other magnets' are untested."}, "notes": ["The slab was started in the crystal's magnetic order, and no other was tried at the face.", "The surface stress is rough: in our test on one face of a metal, it went from 0.8 to 1.9 N/m with the mesh and the thickness.", "The moments are sizes, for each element's outermost atoms, however deep those lie. Each is within a sphere whose radius is about 0.4 of its atom's shortest bond, so a change in that bond at the face changes the value by that alone.", "The cut leaves half of one plane on each side, and a face that ends in a whole plane can have very different values.", "The cut breaks 45.9 Co–Ni (2.49 Å), 11.5 Co–Co (2.45 Å) and 11.5 Ni–Ni (2.43 Å) bonds per nm², for the two new faces together.", "The slab is bare and stoichiometric. A learned potential (PET-OMat) chose its cut and starting positions, from which r²SCAN relaxed it. A reconstruction may have been missed, and no other thickness was tried.", "The remaining notes are on the crystal's structure and ground state.", "r²SCAN puts the magnetic metals Cr, Fe and Co too low in energy beside many of their compounds, so one that has been made can seem unstable, most of all where that element is among its competing phases.", "r²SCAN can give a metal moments that are too large, or that the real one lacks, and can choose the wrong order."], "structure": {"cell": {"a": 2.423, "b": 3.598, "c": 17.09}, "sites": [["Co", "4i", 0, 0, 0.286], ["Co", "4i", 0, 0, 0.4284], ["Ni", "2a", 0, 0, 0], ["Ni", "4i", 0, 0, 0.1423]], "relaxed_in": "r²SCAN", "starting_structure": "a calculated one from the Alexandria database", "slab": {"atoms": 28, "thickness_A": 17.1, "surface_cell": {"a": 2.42, "b": 7.2, "gamma": 90.0}}}, "values": {"surface_energy_J_per_m2": 2.66, "work_function_eV": 4.47, "tensile_surface_stress_averaged_over_directions_N_per_m": 1.5, "outer_atoms_move_out_from_slab_middle_A": {"Ni": -0.1}, "moment_within_spheres_of_topmost_atoms_μB": {"Ni": 0.86, "Co": 2.05}, "their_moment_within_spheres_in_the_crystal_μB": {"Ni": 0.78, "Co": 2.0}}, "ground_state": {"method": "r²SCAN", "program": "dft", "energy_above_hull_meV_per_atom": 23, "magnetic_order": "ferromagnetic"}, "notes_on_the_results": {"notes": ["Another cut of this face gives 2.63 J/m², as the mean of its two sides.", "Another cut of this face gives 2.66 J/m², as the mean of its two sides."]}, "run_times": {"this_property": ["The learned potential PET-OMat, first guess at the structure, which DFT may not use (7 atoms): 8 s on 4 vCPUs (AMD EPYC).", "The learned potential PET-OMat, screening and relaxations of candidate slabs, 3 runs (at most 96 atoms): from 38 s (1 face) to 1.9 min (14 faces) on 16 vCPUs (AMD EPYC), summing to 3.3 min.", "r²SCAN relaxation in a fixed cell, 6 runs (spin-polarised, cell with vacuum): from 72 s (28 atoms, 90 k-points, 4 steps) to 7.8 min (21 atoms, 75 k-points, 4 steps) on 16 vCPUs (Intel Xeon), summing to 25 min.", "r²SCAN single point, 11 runs (spin-polarised): from 57 s (14 atoms, 1,748 k-points) to 7.9 min (42 atoms, 92 k-points, cell with vacuum) on 16 vCPUs, summing to 38 min.", "Together these used 18 vCPU-hours.", "These runs were for 6 cuts of its faces together."]}}